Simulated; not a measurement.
{"formula": "LaHfTaO6", "space_group": "P-31c", "property": "phonon spectrum", "method": {"name": "harmonic phonons by finite displacements in r²SCAN", "program": "The DFT code for the forces and phonopy 4.13 for the interpolation, with our own scripts for the force constants and sums", "known_error": "In our tests of r²SCAN on insulators without moments, the highest optical frequency at Γ, without any longitudinal shift, was typically 1.3% from the measured one (91 crystals) and the entropy at 298 K 1.2% (62), with nine in ten within about 6 and 4%, but one soft polar mode was 30% too low."}, "notes": ["The force constants are from frozen waves at 4 distinct wavevectors, on a superlattice that is at least 10 Å across.", "The LO–TO splitting is from Born charges and ε∞ found by perturbation theory with r²SCAN.", "The sums over the modes are given whether or not the crystal survives to each temperature, and leave out anharmonicity and thermal expansion.", "An instability between the calculated wavevectors could be missed, as could a weak one to a uniform strain.", "The Debye temperature is that of a Debye spectrum with the same mean frequency, and can lie far from the usual one, which rests on the sound waves.", "The dispersion's lines are in the reciprocal axes of the conventional cell, and run from Γ up to the wave that doubles the primitive cell. A point with * is interpolated, which is least sure for the lowest branches, and can make a real mode imaginary. At ζ = 0 the longitudinal modes have their shift for that direction.", "The values leave out spin–orbit coupling.", "The remaining notes are on the crystal's structure and ground state.", "In a wide-gap oxide of Ti, V, Nb, Ta, Mo or W, the gap in r²SCAN is typically 0 to 15% below the measured edge of absorption, by our tests."], "structure": {"cell": {"a": 5.393, "c": 10.236}, "sites": [["La", "2b", 0, 0, 0], ["Hf", "2c", "1/3", "2/3", 0.25], ["Ta", "2d", "2/3", "1/3", 0.25], ["O", "12i", 0.0122, 0.3745, 0.6424]], "relaxed_in": "r²SCAN", "starting_structure": "a calculated one from the Alexandria database"}, "values": {"has_imaginary_modes": false, "highest_frequency_cm-1": 748, "optical_frequencies_at_gamma_cm-1": [70, 70, 71, 75, 92, 92, 97, 114, 118, 118, 171, 171, 176, 201, 201, 237, 239, 239, 252, 252, 264, 264, 277, 277, 278, 282, 322, 395, 395, 426, 426, 435, 461, 474, 478, 478, 483, 483, 517, 517, 523, 523, 565, 565, 583, 583, 666, 666, 669, 740, 740], "frequencies_at_zone_boundary_cm-1": {"M": [19, 55, 59, 63, 82, 91, 96, 97, 100, 112, 124, 130, 150, 169, 176, 178, 185, 187, 209, 222, 229, 240, 245, 251, 262, 267, 283, 299, 346, 359, 416, 416, 431, 433, 444, 448, 468, 472, 494, 494, 505, 525, 533, 536, 537, 560, 569, 573, 647, 661, 679, 679, 744, 744], "A": [42, 42, 42, 42, 66, 66, 74, 74, 108, 108, 108, 108, 170, 170, 188, 188, 188, 188, 243, 243, 243, 243, 252, 252, 272, 272, 272, 272, 311, 311, 411, 411, 411, 411, 465, 465, 480, 480, 480, 480, 519, 519, 519, 519, 575, 575, 575, 575, 666, 666, 669, 669, 740, 740], "L": [54, 54, 58, 58, 76, 76, 100, 100, 115, 115, 117, 117, 159, 159, 172, 172, 189, 189, 220, 220, 235, 235, 252, 252, 257, 257, 291, 291, 353, 353, 424, 424, 427, 427, 446, 446, 471, 471, 499, 499, 512, 512, 529, 529, 550, 550, 570, 570, 655, 655, 679, 679, 744, 744]}, "dispersion_cm-1": {"(ζ, 0, 0)": {"ζ = 0": [0, 0, 0, 70, 70, 71, 75, 92, 93, 97, 114, 118, 135, 171, 171, 176, 201, 201, 237, 239, 244, 252, 252, 264, 277, 277, 278, 282, 322, 329, 395, 426, 426, 435, 461, 474, 475, 478, 483, 483, 516, 517, 523, 523, 563, 565, 583, 583, 666, 666, 669, 687, 740, 740], "ζ = 1/4*": [36, 49, 55, 69, 75, 86, 91, 101, 104, 108, 113, 117, 118, 155, 174, 180, 183, 201, 228, 228, 239, 251, 254, 265, 265, 273, 288, 295, 338, 340, 399, 423, 435, 441, 443, 452, 476, 488, 488, 495, 502, 518, 522, 530, 542, 556, 579, 580, 661, 667, 671, 685, 739, 746], "ζ = 1/2": [19, 55, 59, 63, 82, 91, 96, 97, 100, 112, 124, 130, 150, 169, 176, 178, 185, 187, 209, 222, 229, 240, 245, 251, 262, 267, 283, 299, 346, 359, 416, 416, 431, 433, 444, 448, 468, 472, 494, 494, 505, 525, 533, 536, 537, 560, 569, 573, 647, 661, 679, 679, 744, 744]}, "(ζ, ζ, 0)": {"ζ = 0": [0, 0, 0, 70, 70, 71, 75, 92, 93, 97, 114, 118, 135, 171, 171, 176, 201, 201, 237, 239, 244, 252, 252, 264, 277, 277, 278, 282, 322, 329, 395, 426, 426, 435, 461, 474, 475, 478, 483, 483, 516, 517, 523, 523, 563, 565, 583, 583, 666, 666, 669, 687, 740, 740], "ζ = 1/3*": [59, 59, 73, 73, 82, 82, 92, 92, 110, 114, 114, 119, 171, 171, 177, 178, 182, 182, 221, 221, 241, 241, 253, 263, 266, 266, 284, 284, 346, 359, 403, 412, 426, 426, 449, 449, 453, 488, 488, 490, 508, 513, 513, 545, 545, 547, 581, 581, 635, 659, 682, 682, 746, 746], "ζ = 1/2": [19, 55, 59, 63, 82, 91, 96, 97, 100, 112, 124, 130, 150, 169, 176, 178, 185, 187, 209, 222, 229, 240, 245, 251, 262, 267, 283, 299, 346, 359, 416, 416, 431, 433, 444, 448, 468, 472, 494, 494, 505, 525, 533, 536, 537, 560, 569, 573, 647, 661, 679, 679, 744, 744]}, "(0, 0, ζ)": {"ζ = 0": [0, 0, 0, 70, 70, 71, 76, 92, 92, 97, 118, 118, 158, 171, 171, 176, 201, 201, 239, 239, 247, 252, 252, 264, 264, 277, 277, 278, 282, 322, 395, 395, 426, 426, 461, 468, 478, 478, 483, 483, 517, 517, 523, 523, 565, 565, 583, 583, 666, 666, 669, 669, 740, 740], "ζ = 1/4*": [22, 22, 36, 60, 60, 72, 76, 89, 99, 99, 115, 115, 162, 175, 176, 176, 198, 198, 240, 240, 248, 248, 248, 263, 267, 267, 276, 276, 297, 319, 400, 400, 422, 422, 462, 467, 479, 479, 482, 482, 518, 518, 522, 522, 568, 568, 581, 581, 666, 666, 669, 669, 740, 740], "ζ = 1/2": [42, 42, 42, 42, 66, 66, 74, 74, 108, 108, 108, 108, 170, 170, 188, 188, 188, 188, 243, 243, 243, 243, 252, 252, 272, 272, 272, 272, 311, 311, 411, 411, 411, 411, 465, 465, 480, 480, 480, 480, 519, 519, 519, 519, 575, 575, 575, 575, 666, 666, 669, 669, 740, 740]}}, "density_of_states": {"bin_width_cm-1": 40, "percent_of_modes": [1, 9, 11, 4, 8, 5, 11, 3, 3, 0, 7, 6, 9, 7, 4, 0, 6, 1, 4]}, "mean_frequency_cm-1": 339, "mean_frequency_by_element_cm-1": {"La": 114, "Hf": 158, "Ta": 175, "O": 434}, "debye_temperature_of_the_mean_frequency_K": 650, "widest_gap_cm-1": 52, "branch_groups": [{"branches": 30, "range_cm-1": [0, 360], "kinetic_energy_percent": {"O": 43, "La": 20, "Hf": 19, "Ta": 18}}, {"branches": 18, "range_cm-1": [395, 584], "kinetic_energy_percent": {"O": 96}}, {"branches": 4, "range_cm-1": [619, 687], "kinetic_energy_percent": {"O": 96}}, {"branches": 2, "range_cm-1": [739, 748], "kinetic_energy_percent": {"O": 99}}], "zero_point_energy_meV_per_atom": 63.1, "vibrational_free_energy_meV_per_atom": {"50 K": 63, "100 K": 60, "200 K": 49, "298 K": 30, "600 K": -64, "1000 K": -245}, "vibrational_entropy_J_per_K_mol_atoms": {"50 K": 2.3, "100 K": 6.6, "200 K": 15.0, "298 K": 22.0, "600 K": 37.1, "1000 K": 49.3}, "isochoric_heat_capacity_J_per_K_mol_atoms": {"50 K": 4.1, "100 K": 8.8, "200 K": 15.6, "298 K": 19.4, "600 K": 23.2, "1000 K": 24.3}, "isochoric_specific_heat_at_298_K_J_per_g_K": 0.293, "mean_on_site_force_constant_N_per_m": {"La": 138, "Hf": 388, "Ta": 493, "O": 206}, "rms_displacement_along_one_axis_at_298_K_Å": {"La": 0.086, "Hf": 0.072, "Ta": 0.069, "O": 0.088}, "rms_displacement_along_one_axis_at_0_K_Å": {"La": 0.036, "Hf": 0.03, "Ta": 0.029, "O": 0.057}, "rms_displacement_by_axis_at_298_K_Å": {"La": {"c": 0.07, "perpendicular to c": 0.093}, "Hf": {"c": 0.087, "perpendicular to c": 0.064}, "Ta": {"c": 0.08, "perpendicular to c": 0.062}, "O": {"c": 0.091, "perpendicular to c": 0.087}}}, "ground_state": {"method": "r²SCAN", "program": "dft", "energy_above_hull_meV_per_atom": 49, "magnetic_order": "none"}, "notes_on_the_results": {"notes": ["The optical frequencies at Γ are without the shift of the longitudinal modes, which takes none above the highest.", "The zone's boundary is listed only where a wave doubles the cell. The softest mode there has 51% of its kinetic energy on La, 23% on Hf and 17% on Ta. La moves furthest."]}, "run_times": {"this_property": ["r²SCAN single point (18 atoms, 96 k-points): 18 s on 4 vCPUs (AMD EPYC).", "r²SCAN single point, 47 runs: from 14 s (18 atoms, 96 k-points) to 39 s (36 atoms, 48 k-points) on 16 vCPUs (AMD EPYC), summing to 22 min.", "r²SCAN DFPT permittivity and Born charges with their ground state (18 atoms, 48 k-points, further k-points of its own for the field's response): 13 s on 16 vCPUs (AMD EPYC).", "phonopy, phonon spectrum and thermal properties from given force constants (18 atoms): 5 s on 4 vCPUs (AMD EPYC).", "phonopy, phonon density of states from given force constants (18 atoms): 3 s on 4 vCPUs (AMD EPYC).", "phonopy, phonon dispersion from given force constants (18 atoms): 2 s on 4 vCPUs (AMD EPYC).", "Together these used 5.9 vCPU-hours."]}}